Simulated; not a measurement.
{"fragment": "CH2NH2", "formula": "CH4N", "face": "δ-Ni₂Si(100)", "about": "Part of a network of reactions for the thermal atomic layer deposition of Ni2Si on itself. The slab was cut from the crystal at rev-vdW-DF2's lattice (a = 5.016, b = 3.715, c = 7.040 Å), and is 6.9 Å thick, with its lowest 44% of atoms held and Ni outermost. In rev-vdW-DF2 it had the lowest surface energy, by only 1 to 3%, of 57 endings of 9 low-index faces that aren't polar, each in its smallest cell, at chemical potentials midway between those of the film's equilibria with its two neighbouring solids. In rev-vdW-DF2's tests of this slab with Cl, CO and an adatom, a finer k-mesh than the energies' moved an energy of adsorption by up to 0.007 eV (0.5%), a wider cell (where the site was the same) by 0.009 eV (0.7%), and more held layers by 0.07 eV (5.0%), where the percentages are of those energies' mean size. The film is taken to be this form of the crystal, though it may grow in another, or be amorphous.", "method": "Plane-wave PAW DFT. rev-vdW-DF2 made the structures and vibrations, from starts that learned potentials proposed, and r²SCAN+rVV10, optB88-vdW and RPBE are single points on those structures. optB88-vdW is close kin to rev-vdW-DF2, so their agreement shows little, and RPBE has no dispersion, so it binds large fragments too weakly. A star marks what is adsorbed. Each fragment is alone in its cell on a clean face, where a film that grows is crowded and rough. Energies are electronic, with no zero-point energy unless they say so. The slab is Ni48Si24, with its lowest 32 atoms held, in a cell of 1.05 nm² by 22.5 Å, with a dipole correction. Its k-mesh is 2×2 shifted for structures and 3×3 for energies, which are extrapolated from a Gaussian smearing of 0.2 eV. Each energy had a search for lower electronic states. rev-vdW-DF2's also tested for a magnet, and the other methods have spin only where it found one. Free molecules and solids were relaxed in rev-vdW-DF2 too, in cells and meshes of their own, and each method has one cutoff for them and the slab. Atoms count as bonded within 1.22 times the sum of their covalent radii plus 0.1 Å, and hollows of different stacking aren't told apart. Wavenumbers are with the slab held still, so by the reduced mass the stretch of a bond to one of its atoms is too low, by up to about half where that atom is much the lighter.", "search": "The learned potential PET-MAD relaxed 40 starts, which were made by docking it at random sites. It then tried 16 changes to the lowest. Another learned potential relaxed 96 more starts. DFT relaxed 3 of the proposed structures.", "known_errors": ["Against 9 binding energies of H, O and small molecules on Ru, Rh and Ir, derived from measurements, the mean absolute error was 0.33 eV (29% of the mean size) in rev-vdW-DF2, 0.49 (43%) in r²SCAN+rVV10, 0.33 (29%) in optB88-vdW and 0.29 (25%) in RPBE. In rev-vdW-DF2, all of them were too strong. RPBE's error is mostly that of NH₃ and two alkanes, which it binds too weakly or not at all. In rev-vdW-DF2, 7 differences between them of over 0.2 eV (0.61 on average) were 25% off, and 100% had the right sign. So rev-vdW-DF2 missed our pass mark (0.2 eV and 25%, with differences under 50% off and 85% right in sign). Trends between faces are barely tested. No measured case had a halogen, a precursor or a large ligand, or was on Mo or a compound.", "A random 75 early fragments were searched again, about three times as hard and from another seed. In rev-vdW-DF2 that found a state over 0.1 eV lower (3% of a mean formation energy) in 6 of them, by at most 0.8 eV. The larger ones among them had had about 50 to 65 starts on PET-MAD, where later ones have 112."], "formation_energy_eV": {"reaction": "CH4(g) + NH3(g) → CH2NH2* + 1.5 H2(g)", "rev-vdW-DF2": 0.43, "r²SCAN+rVV10": 0.42, "optB88-vdW": 0.44, "RPBE": 1.24, "range": "0.82 eV, 130% of their mean size (0.02 eV without RPBE)", "signs": "agree"}, "in_rev-vdW-DF2": {"bonded": "C to 1 Ni; N to 1 Ni", "bonds_to_the_slab_Å": {"C1–Ni(s)": [1.98], "N4–Ni(s)": [2.01]}, "own_bonds_Å": {"C1–H2": 1.1, "C1–H3": 1.1, "C1–N4": 1.5, "N4–H5": 1.03, "N4–H6": 1.02}, "bader_charge_e": -0.14, "bader_charges_e": {"C1": 0.1, "H2": 0.0, "H3": 0.0, "N4": -0.97, "H5": 0.36, "H6": 0.37}, "work_function_eV": {"clean": 4.95, "with_it": 4.24}, "d_band_centre_of_the_bonded_atoms_when_clean_eV": -1.33, "largest_move_of_a_slab_atom_Å": 0.29, "wavenumbers_cm-1": "102 166 219 359 441 554 631 887 1006 1049 1139 1274 1406 1567 2902 3006 3320 3395", "poses_and_their_eV_above_it_on_the_structures_mesh": [["C to 1 Si; N to 1 Ni", -0.01], ["C to 1 Ni; N to 1 Ni", 0.0], ["C to 1 Ni; N to 1 Ni", 0.02]], "structure_Å": "C1 0.00 0.00 1.71; H2 -0.20 0.72 2.52; H3 -0.65 -0.87 1.84; N4 1.41 -0.51 1.80; H5 1.50 -1.17 2.58; H6 2.04 0.27 1.99; Ni(s) -0.47 1.01 0.07; Ni(s) 2.07 -1.32 0.07"}, "run_times": ["a search for a fragment's poses with the learned potential PET-MAD (78 atoms): 141 s on 16 vCPUs (Intel Xeon).", "relaxations with a learned potential, and not DFT (78 atoms): 12 s on one shared H100.", "rev-vdW-DF2 relaxation of a slab, 4 runs (72 to 78 atoms): 23 to 126 s each on 16 vCPUs (AMD EPYC, Intel Xeon).", "rev-vdW-DF2 single point on a slab, with a search for lower electronic states, 4 runs (72 to 78 atoms): 21 to 511 s each on 16 vCPUs (AMD EPYC, Intel Xeon).", "r²SCAN+rVV10 single point on a slab, with a search for lower electronic states, 2 runs (72 to 78 atoms): 89 to 127 s each on 16 vCPUs (AMD EPYC).", "optB88-vdW single point on a slab, with a search for lower electronic states, 2 runs (72 to 78 atoms): 32 to 127 s each on 16 vCPUs (AMD EPYC).", "RPBE single point on a slab, with a search for lower electronic states, 2 runs (72 to 78 atoms): 26 to 56 s each on 16 vCPUs (AMD EPYC).", "rev-vdW-DF2 force constants of an adsorbate by finite differences in the DFT code (78 atoms): 435 s on 16 vCPUs (AMD EPYC)."]}